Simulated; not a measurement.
{"material": "amorphous Si₉₅Al₅ oxide", "family": "silicate glasses and oxynitrides", "design": {"base": "Si", "second": "Al", "second_percent": 5, "third": null, "third_percent": 0, "fourth": null, "fourth_percent": 0, "nitrogen": 0}, "nominal_atomic_percent": {"Al": 1.68, "O": 66.39, "Si": 31.93}, "method": "The learned potential PET-MAD-S 1.6 cooled 6 melts of about 101 atoms (starting temperature 4400 to 4500 K) at 96 to 99 K/ps, with its pressure corrected to DFT's, to 45% of their starting temperature, and then to 300 K in a few ps. r²SCAN+rVV10 then relaxed each glass's atoms and volume at 0 K. Springs kept the hot anions from pairing. So fast a quench leaves more disorder than a real glass has, and the composition may really crystallise or unmix. VASP then calculated the cells in r²SCAN+rVV10 at one k-point, without spin. A cell counts as relaxed if no force is over 0.15 eV/Å. A learned potential proposes how the ions follow a strain or a field, and directions in which it slides are pinned. That can leave one cell's modulus a fifth too high. The moduli are Voigt's averages, an upper bound. Neighbours are counted within 1.32 times the cation's usual distance to its three nearest anions, and their means are over the cations. The mean bond length averages each kind of bond's median. The formation energy is from the elements' crystals and molecules, whose runs had their own cutoff and k-meshes, with no correction. The electrons' responses are plain r²SCAN's. The spectrum is of independent electrons on a finer mesh, with the empty bands raised by HSE06's shift. Tauc's line is fitted where α is 30,000 to 200,000 per cm, and no gap is given where it ends well below the cells' lowest transitions. The index is at 633 nm, from ε∞ in a finite field, with that spectrum's dispersion.", "check_against_measurements": {"summary": "Against measurements on dense films and bulk glasses of oxides and oxynitrides, this method's mean error, and its root-mean-square error in a change, were: density 1% low and 5% (45 cases); Young's modulus 18% low and 21% (29 cases); index 1% high and 3% (34 cases); dielectric constant κ 3% low and 37% (76 cases); Tauc gap 13% low and 23% (31 cases, and 1 with no value). Over amorphous materials of all sorts, they were 1% high and 2% for 50 bond lengths, and 1% high and 13% for 53 coordination numbers. No formation energy or thermal conductivity was compared.", "properties": {"density": {"bar": "met", "least_change_taken_as_resolved": "12%"}, "Young's modulus": {"bar": "missed, with an error in a change of 21% (23% among films), against a bar of 11% and 64% for predicting no change", "least_change_taken_as_resolved": "26%"}, "refractive index": {"bar": "missed, with an error in a change of 4.1% among films, against a bar of 3.5% and 19% for predicting no change", "least_change_taken_as_resolved": "7%"}, "dielectric constant κ": {"bar": "missed, with an error in a change of 37% (45% among films), against a bar of 15% and 90% for predicting no change", "least_change_taken_as_resolved": "45%"}, "Tauc gap": {"bar": "missed, with an error in a change of 23%, against a bar of 9% and 39% for predicting no change", "least_change_taken_as_resolved": "26%"}, "mean bond length": {"bar": "missed, with an error in a change of 2.7% among films, against a bar of 2% and 22% for predicting no change", "least_change_taken_as_resolved": "4%"}, "mean coordination number": {"bar": "missed, with an error in a change of 13% (15% among films), against a bar of 10% and 69% for predicting no change", "least_change_taken_as_resolved": "17%"}}}, "density_g_per_cm3": {"mean": 2.244, "standard_error": 0.031, "cells": 6}, "youngs_modulus_gpa": {"mean": 71.72, "standard_error": 2.242, "cells": 6}, "refractive_index": {"mean": 1.469, "standard_error": 0.01, "cells": 4}, "static_dielectric_constant": {"mean": 3.977, "standard_error": 0.101, "cells": 4}, "tauc_gap_ev": {"mean": 7.573, "standard_error": 0.036, "cells": 4}, "mean_coordination": {"mean": 4.01, "standard_error": 0.006, "cells": 6}, "mean_bond_length_angstrom": {"mean": 1.626, "standard_error": 0.001, "cells": 6}, "formation_energy_ev_per_atom": {"mean": -2.967, "standard_error": 0.005, "cells": 6}, "reuss_lower_bound_on_youngs_modulus_gpa": 65.637, "neighbours": {"Al": {"O": {"number": 4.0, "median_distance_angstrom": 1.733}}, "O": {"Al": {"number": 0.1, "median_distance_angstrom": 1.733}, "Si": {"number": 1.93, "median_distance_angstrom": 1.62}}, "Si": {"O": {"number": 4.01, "median_distance_angstrom": 1.62}}}, "spectrum": {"note": "Near and below the gap it includes the defect states that so fast a quench leaves.", "photon_energy_ev": [6.6, 7.1, 7.6, 8.1, 8.6, 9.1, 9.6, 10.1, 10.6], "epsilon_2": [0.0, 0.004, 0.025, 0.08, 0.172, 0.349, 0.583, 0.784, 1.118]}, "notes_on_the_results": {"remarks": ["HSE06's highest filled and lowest empty levels at Γ, which may be a defect's, lie 6.92, 6.31, 7.06, 7.04 eV apart in the cells. It puts the six levels on each side of the gap 1.14 eV further apart, on average, than r²SCAN does.", "Tauc's line is fitted to the cells' mean r²SCAN spectrum of independent electrons, raised by that much, where α is 30,000 to 200,000 cm⁻¹. α first reaches 10,000 cm⁻¹ at 7.80 eV and 100,000 cm⁻¹ at 9.20 eV.", "The cells' own indices are 1.491, 1.479, 1.442, 1.462, and those cells' mean density is 2.240 g/cm³."]}, "run_times": ["melt and quench on the learned potential PET-MAD-S 1.6 (with VASP's single points, to correct its pressure), 5 runs (101 atoms): 6,419 to 7,019 s each on 4 vCPUs (AMD EPYC).", "r²SCAN+rVV10 relaxation in VASP, 6 runs (99 to 101 atoms): 194 to 413 s each on 16 vCPUs (AMD EPYC, Intel Xeon).", "r²SCAN response to a field in VASP, 4 runs (101 atoms): 1,042 to 2,317 s each on 16 vCPUs (AMD EPYC).", "r²SCAN+rVV10 force constants in VASP, 4 runs (101 atoms): 458 to 808 s each on 16 vCPUs (AMD EPYC, Intel Xeon).", "r²SCAN+rVV10 elastic constants in VASP, 6 runs (99 to 101 atoms): 796 to 1,124 s each on 16 vCPUs (AMD EPYC).", "HSE06 levels in VASP, 4 runs (101 atoms): 151 to 207 s each on 16 vCPUs (AMD EPYC).", "r²SCAN optical spectrum in VASP, 4 runs (101 atoms): 514 to 1,076 s each on 16 vCPUs (AMD EPYC).", "r²SCAN response to a field in VASP (again, by damped steps, as the Born charges had missed their sum rule), 3 runs (101 atoms): 1,732 to 3,153 s each on 16 vCPUs (AMD EPYC, Intel Xeon).", "melt and quench on the learned potential PET-MAD-S 1.6 (99 atoms): 9,451 s on 4 vCPUs (AMD EPYC)."]}